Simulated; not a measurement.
{"formula": "LiNbPt6", "space_group": "P4/mmm", "property": "Bader charges", "method": {"name": "r²SCAN, with Bader's analysis of the density", "program": "our DFT code", "known_error": "In our tests on over 100 crystals, our DFT code's and VASP's mean charges of an element differed by 0.01 e in the median, and by about 0.3 e at most, in perchlorates, where our DFT code's match a calculation with all the electrons."}, "notes": ["Sites are numbered by element in the order of the structure's list, and are given only where an element's atoms differ by 0.05 e or more.", "A Bader charge is not an oxidation state: in a salt it's usually smaller, and in an alloy it also counts how the atoms share the space.", "Our own script averages the atoms' charges, and gives any maximum of the density on a bond between two like atoms of a non-metal or metalloid to those atoms.", "Electrons between the atoms, as in an electride, count as an atom's unless the density has a maximum there.", "The values leave out spin–orbit coupling."], "caution": "The crystal's structure or ground state is in some doubt; see the notes after the results.", "structure": {"cell": {"a": 3.935, "c": 7.719}, "sites": [["Li", "1a", 0, 0, 0], ["Nb", "1b", 0, 0, 0.5], ["Pt", "1c", 0.5, 0.5, 0], ["Pt", "1d", 0.5, 0.5, 0.5], ["Pt", "4i", 0, 0.5, 0.2481]], "relaxed_in": "r²SCAN", "starting_structure": "a calculated one from the Alexandria database"}, "values": {"mean_charges_e": {"Li": 0.87, "Nb": 1.76, "Pt": -0.44}, "charges_of_unlike_sites_e": {"Pt1": -0.34, "Pt2": -0.53, "Pt3": -0.44}, "mean_basin_volumes_Å3": {"Li": 3.0, "Nb": 11.3, "Pt": 17.5}}, "ground_state": {"method": "r²SCAN", "program": "our DFT code", "energy_above_hull_meV_per_atom": 23, "magnetic_order": "none"}, "notes_on_the_results": {"notes": ["The remaining notes are on the crystal's structure and ground state.", "The crystal lies 23 meV per atom above another structure of this formula, one built by analogy with a form of LiPaPt₆, in space group P4/mmm too but with its atoms arranged differently."]}, "run_times": {"this_property": ["Our DFT code, r²SCAN single point with Bader charges (8 atoms, 810 k-points): 22 s on 4 vCPUs (Intel Xeon)."]}}